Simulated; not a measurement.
{"formula": "BaAgScS3", "space_group": "Cmcm", "property": "electric field gradients and quadrupole couplings", "method": {"name": "r²SCAN", "program": "dft", "known_error": "In our tests on 74 crystals, 83 quadrupole couplings of various elements lay typically 10% from the measured ones, and within 25% four times in five, though small ones can be far off."}, "notes": ["The gradients are for atoms at rest. Vzz is the tensor's principal value of largest size. A coupling is the size of eQVzz/h, for the isotope's tabulated quadrupole moment Q (Stone, IAEA, INDC(NDS)-0833, 2021). A site's number counts its element's sites in the structure's order.", "The remaining notes are on the crystal's structure and ground state.", "r²SCAN puts Cu's and Ag's filled d levels too high, so such a compound's gap is typically 0.6 to 1.1 eV too narrow, and can close."], "values": {"sites": {"Ag": {"Vzz_1e21_V_per_m2": -3.22, "asymmetry": 0.54}, "Ba": {"Vzz_1e21_V_per_m2": 4.14, "asymmetry": 0.35, "isotope": "137Ba", "quadrupole_coupling_size_MHz": 23.6, "highest_NQR_line_MHz": 12.1}, "Sc": {"Vzz_1e21_V_per_m2": 1.62, "asymmetry": 0.14, "Vzz_axis": "at 49° to its shortest bond (to S)", "isotope": "45Sc", "quadrupole_coupling_size_MHz": 8.63, "highest_NQR_line_MHz": 1.85}, "S1": {"Vzz_1e21_V_per_m2": -1.61, "asymmetry": 0.47, "isotope": "33S", "quadrupole_coupling_size_MHz": 2.71, "highest_NQR_line_MHz": 1.4}, "S2": {"Vzz_1e21_V_per_m2": 3.57, "asymmetry": 0.63, "isotope": "33S", "quadrupole_coupling_size_MHz": 5.98, "highest_NQR_line_MHz": 3.18}}}, "structure": {"cell": {"a": 4.013, "b": 13.612, "c": 10.043}, "sites": [["Ag", "4c", 0, 0.4639, 0.25], ["Ba", "4c", 0, 0.7459, 0.25], ["Sc", "4a", 0, 0, 0], ["S", "4c", 0, 0.0724, 0.25], ["S", "8f", 0, 0.3714, 0.0402]], "relaxed_in": "r²SCAN", "starting_structure": "a calculated one from the Open Quantum Materials Database"}, "ground_state": {"method": "r²SCAN", "program": "dft", "energy_above_hull_meV_per_atom": 47, "magnetic_order": "none"}, "notes_on_the_results": {"notes": ["Among the atoms of Sc, Vzz lies along 2 different directions."]}, "run_times": {"this_property": ["r²SCAN single point with electric field gradients (12 atoms, 144 k-points): 17 s on 4 vCPUs (AMD EPYC)."]}}